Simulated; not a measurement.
{"formula": "YSc2InO", "space_group": "P4/mmm", "property": "surface energy and work function", "of": {"face": "(1 0 1)", "termination": "half a plane of ScInO, with YSc at 1.62 Å beneath it as cut"}, "method": {"name": "r²SCAN on a slab", "program": "dft", "known_error": "In our r²SCAN tests, work functions were 0.2 eV too low on average and up to 0.7 (37 faces of 16 crystals), and five elements' mean surface energies within 21% of measurement; compounds' are untested."}, "notes": ["The surface stress is rough: in our test on one face of a metal, it went from 0.8 to 1.9 N/m with the mesh and the thickness.", "The cut leaves half of one plane on each side, and a face that ends in a whole plane can have very different values.", "The cut breaks 13.7 Sc–In (3.25 Å), 13.7 Y–Sc (3.25 Å), 6.9 Sc–O (2.24 Å), 6.9 Sc–Sc (3.17 Å), 6.9 Y–In (3.17 Å) and 3.4 Y–O (2.36 Å) bonds per nm², for the two new faces together.", "The slab is bare and stoichiometric. A learned potential (PET-OMat) chose its cut and starting positions, from which r²SCAN relaxed it. A reconstruction may have been missed, and no other thickness was tried."], "values": {"surface_energy_J_per_m2": 1.21, "work_function_eV": 3.56, "tensile_surface_stress_averaged_over_directions_N_per_m": 1.2, "outer_atoms_move_out_from_slab_middle_A": {"Sc": 0.03, "In": -0.12, "O": -0.35}}, "structure": {"cell": {"a": 4.484, "c": 4.714}, "sites": [["Y", "1a", 0, 0, 0], ["Sc", "2e", 0, 0.5, 0.5], ["In", "1c", 0.5, 0.5, 0], ["O", "1b", 0, 0, 0.5]], "relaxed_in": "r²SCAN", "starting_structure": "a calculated one from the Alexandria database", "slab": {"atoms": 50, "thickness_A": 16.2, "surface_cell": {"a": 6.51, "b": 8.97, "gamma": 90.0}}}, "ground_state": {"method": "r²SCAN", "program": "dft", "energy_above_hull_meV_per_atom": 35, "magnetic_order": "none"}, "notes_on_the_results": {"notes": ["Another cut of this face gives 1.39 J/m², as the mean of its two sides.", "Another cut of this face gives 1.32 J/m²."]}, "run_times": {"this_property": ["The learned potential PET-OMat, first guess at the structure, which DFT may not use (5 atoms): 11 s on 4 vCPUs (AMD EPYC).", "The learned potential PET-OMat, screening and relaxations of candidate slabs, 3 runs (at most 112 atoms): from 36 s (1 face) to 3.2 min (12 faces) on 16 vCPUs (AMD EPYC), summing to 4.5 min.", "r²SCAN relaxation in a fixed cell, 5 runs (cell with vacuum): from 34 s (15 atoms, 81 k-points, 4 steps) to 3.8 min (50 atoms, 30 k-points, 6 steps) on 16 vCPUs (Intel Xeon), summing to 8.8 min.", "r²SCAN single point, 4 runs: from 21 s (5 atoms, 2,366 k-points) to 78 s (15 atoms, 169 k-points, cell with vacuum) on 4 vCPUs (Intel Xeon), summing to 2.7 min.", "r²SCAN single point, 5 runs: from 38 s (15 atoms, 156 k-points, cell with vacuum) to 5.2 min (50 atoms, 63 k-points, cell with vacuum) on 16 vCPUs (Intel Xeon), summing to 10 min.", "Together these used 6.5 vCPU-hours.", "These runs were for 5 cuts of its faces together."]}}